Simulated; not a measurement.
{"formula": "BaSrSn", "space_group": "Pnma", "property": "large polarons", "method": {"name": "r²SCAN, by Fröhlich's model and Feynman's solution of it, from the band masses, the Born charges and the vibrations at Γ", "program": "dft", "known_error": "In our tests on six simple semiconductors and halides, the electrons' coupling lay within 20% of the value that follows from measurements in five (listed by Devreese, arXiv:cond-mat/0004497) and was half of it in CuCl (whose measured phonon we took from memory), and holes, edges of d or f bands and compounds of Pb, Bi or Po weren't tested."}, "notes": ["Spin–orbit coupling is left out. Where an edge is made of the levels of Sn, other than s levels, it can change that carrier's mass severalfold, and the other values change with the mass.", "Masses are in electron masses, at the polar phonons' energy from each band edge, and α is the Fröhlich coupling. The model leaves out short-range forces, which can trap a carrier whatever its α."], "caution": "Some of these results are doubtful; see the notes after them.", "structure": {"cell": {"a": 8.955, "b": 5.484, "c": 10.153}, "sites": [["Ba", "4c", 0.0228, 0.25, 0.1797], ["Sr", "4c", 0.1474, 0.25, 0.5754], ["Sn", "4c", 0.2643, 0.25, 0.8944]], "relaxed_in": "r²SCAN", "starting_structure": "a calculated one from the Alexandria database"}, "values": {"electron_frohlich_coupling": 0.48, "electron_polaron_binding_meV": 6.4, "electron_polaron_mass_m_e": 0.18, "hole_frohlich_coupling": 0.581, "hole_polaron_binding_meV": 7.8, "hole_polaron_mass_m_e": 0.23, "mean_longitudinal_polar_phonon_meV": 13}, "ground_state": {"method": "r²SCAN", "program": "dft", "energy_above_hull_meV_per_atom": 0, "magnetic_order": "none"}, "notes_on_the_results": {"notes": ["ε∞ is 14.60 and ε₀ is 27.7, and 1/ε∞ − 1/ε₀, as a mean over directions, is 0.0322. The longitudinal polar modes that screen most lie between 10 and 17 meV.", "Electrons, at Γ: the conductivity mass is 0.16, and α uses ⟨√m⟩² = 0.21. Summed over the polar modes, α is 0.48, and with a mean phonon of 13 meV the length √(ħ/2mω) is 36.8 Å. The polaron is bound by 6.4 meV, and its mass is 0.18. With the band's anisotropy, the coupling is taken to add to the polaron's mass as α = 0.64 would in a round band. By direction and band, the masses run from about 0.069 to 0.48 or more, so one mass stands for them only roughly.", "Holes, at Γ: the conductivity mass is 0.20, and α uses ⟨√m⟩² = 0.31. Summed over the polar modes, α is 0.58, and with a mean phonon of 13 meV the length √(ħ/2mω) is 30.3 Å. The polaron is bound by 7.8 meV, and its mass is 0.23. With the band's anisotropy, the coupling is taken to add to the polaron's mass as α = 0.93 would in a round band. By direction and band, the masses run from about 0.070 to 1.5 or more, so one mass stands for them only roughly.", "With so narrow a calculated gap, ε∞ and a light band's mass can be far off, and the polarons' values with them.", "The remaining notes are on the crystal's structure and ground state.", "In r²SCAN, a gap as narrow as this crystal's is often half the real one, or less."]}, "run_times": {"this_property": ["r²SCAN DFPT Γ-point phonons, permittivity and Born charges with their ground state (12 atoms, 90 k-points, further k-points of its own for the field's response): 4.3 min on 16 vCPUs (Intel Xeon).", "r²SCAN single point with band energies (12 atoms, 54 k-points, bands at 56 k-points): 20 s on 16 vCPUs (Intel Xeon).", "Together these used 74 vCPU-minutes."]}}